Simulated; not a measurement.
{"material": "Y5Ru2", "space_group": "C2/c (15)", "method": "Plane-wave PAW DFT in our DFT code, on a perfect, fully ordered crystal, which may really be disordered, or stable only at another pressure or temperature. The main method, r²SCAN, relaxed it at 0 K within its space group, and searched its primitive cell for a lower electronic or magnetic state. Its Fermi surface is in r²SCAN, PBEsol, LAK (the meta-GGA of Lebeda, Aschebrock and Kümmel), HSE06 and r²SCAN with spin–orbit coupling, all from that structure and any moments, with no further search. Spin–orbit coupling is left out unless it's named. The interpolated bands were cut into sheets at a row of energies, for a thermal mean at 295 K, and Chambers's formula was summed over the electrons' semiclassical orbits on them, without magnetic breakdown. Except in any section on phonons, the scattering isn't calculated. Every state is assumed to have either the same mean free path λ or the same relaxation time, whose size then cancels from the weak-field Hall coefficient. In r²SCAN, PBEsol, LAK, HSE06 and r²SCAN with spin–orbit coupling the sheets are the program's coarser ones, since the run with the usual ones failed. The Hall tensors for assumed scattering in r²SCAN, PBEsol, LAK, HSE06 and r²SCAN with spin–orbit coupling, at 295 K, and any bands' parts of them, come instead from further runs, in which our own code summed the weak-field limit of Chambers's formula over the sheets' triangles, with no orbits. Those sheets were cut at the usual accuracy.", "definitions": "The Hall tensor R is that of E = (R B) × J, and is negative for electrons. Its mean is a third of its trace. The Hall density is 1/|eR|, from that mean, and counts the carriers only for a single round pocket. ρλ is the resistivity times an equal path, and its mean is that of the mean conductivity. The Hall mobility is the size of the mean R over the mean resistivity, so in an anisotropic metal it mixes directions. It's left out where the anisotropy is extreme, or puts it above the mobility for every choice of axes. The ballistic conductance is per area of the named plane. x lies along a, y in the plane of a and b, and z at right angles to both.", "tests": "Our tests, as shares of a Hall tensor's largest component (or of 0.5e-10 m³/C, if that is more), for assumed scattering: in the main method, finer meshes and sheets moved about 4,000 metals' tensors at 0 K by a median 0.3%, about one in 100 by over 10%, and the worst by 56%. Our own sum over the triangles stands in for the orbits where the usual sheets failed, where ρλ differs over tenfold between directions, or where the tensors at 0 and 295 K lie very far apart. In PBEsol, VASP with BoltzTraP2 repeated 131 cells of up to 8 atoms within a median 2.5% for equal paths and 5% for equal times, though a tenth were over about 20% off, and the worst 73%. The finer settings moved the mean transverse magnetoresistance at 100 T nm by a median 0.3% of itself and up to 20%, where it's over 0.001%. HSE06's k-mesh is twice as coarse as the others', and neither it nor the phonons' meshes were tested.", "lab_check": "Our Hall coefficients missed their lab check, which was fixed beforehand for equal paths. In 15 nonmagnetic compounds at room temperature, two of them silicides and none an aluminide, the main method's differed from the measured ones by a median 59%, with one sign wrong, and 5 of 14 elements' signs were wrong too. For equal times the compounds' differed by 57%, with no sign wrong. With the phonons' own scattering they differed by 39%, with no sign wrong, in the 14 that gave a value. Most of the measurements are of films or were read off figures, and three doubtful ones were left out. Other studies of three of our worst misses, which we looked for only afterwards, differ from those used by up to tenfold and lie nearer to ours, so these figures may overstate our errors up to twofold.", "doubts": ["Some of these results are doubtful; see the notes after them."], "with_the_phonons'_scattering": "Its phonons weren't calculated, so its stability is unchecked too.", "Hall_coefficient_at_295_K_for_assumed_scattering_1e-10_m3_C": {"r²SCAN": {"equal_mean_free_paths": {"xx": -8.26, "xz": 3.2, "yy": -4.36, "zx": 4.09, "zz": -7.63, "mean": -6.75}, "equal_relaxation_times": {"xx": -9.84, "xz": 2.77, "yy": -11.6, "zx": 3.23, "zz": -12.4, "mean": -11.3}}, "PBEsol": {"equal_mean_free_paths": {"xx": -6.89, "xz": 2.75, "yy": -4.47, "zx": 3.46, "zz": -6.94, "mean": -6.1}, "equal_relaxation_times": {"xx": -8.0, "xz": 2.97, "yy": -10.1, "zx": 3.64, "zz": -10.6, "mean": -9.58}}, "LAK": {"equal_mean_free_paths": {"xx": -8.19, "xz": 3.52, "yy": -3.0, "zx": 4.42, "zz": -7.1, "mean": -6.1}, "equal_relaxation_times": {"xx": -9.7, "xz": 2.51, "yy": -11.5, "zx": 2.75, "zz": -12.0, "mean": -11.0}}, "HSE06": {"equal_mean_free_paths": {"xx": -9.81, "xz": 3.71, "yy": -3.69, "zx": 4.77, "zz": -10.3, "mean": -7.93}, "equal_relaxation_times": {"xx": -11.9, "xz": 1.45, "yy": -14.7, "zx": 1.87, "zz": -12.7, "mean": -13.1}}, "r²SCAN with spin–orbit coupling": {"equal_mean_free_paths": {"xx": -8.76, "xz": 3.8, "yy": -4.16, "zx": 4.81, "zz": -9.26, "mean": -7.39}, "equal_relaxation_times": {"xx": -10.6, "xz": 3.33, "yy": -11.7, "zx": 4.05, "zz": -13.5, "mean": -11.9}}}, "its_mean_for_equal_paths": {"sign": "All 5 methods with a value have it negative, though they share that assumption.", "range_across_methods_1e-10_m3_C": 1.83, "as_percent_of_their_mean_size": 27.0}, "from_that_mean": {"r²SCAN": {"sign": "as of electrons", "Hall_density_1e22_per_cm3": 0.925, "Hall_density_per_atom": 0.241, "Hall_mobility_for_each_nm_of_path_cm2_V_s": 2.07}, "PBEsol": {"sign": "as of electrons", "Hall_density_1e22_per_cm3": 1.02, "Hall_density_per_atom": 0.267, "Hall_mobility_for_each_nm_of_path_cm2_V_s": 1.92}, "LAK": {"sign": "as of electrons", "Hall_density_1e22_per_cm3": 1.02, "Hall_density_per_atom": 0.267, "Hall_mobility_for_each_nm_of_path_cm2_V_s": 1.83}, "HSE06": {"sign": "as of electrons", "Hall_density_1e22_per_cm3": 0.787, "Hall_density_per_atom": 0.205, "Hall_mobility_for_each_nm_of_path_cm2_V_s": 2.36}, "r²SCAN with spin–orbit coupling": {"sign": "as of electrons", "Hall_density_1e22_per_cm3": 0.844, "Hall_density_per_atom": 0.22, "Hall_mobility_for_each_nm_of_path_cm2_V_s": 2.19}}, "by_band_in_r²SCAN_for_equal_paths": {"about": "The bands near the Fermi level, upwards in energy, but for those with next to no part. Two that a screw axis sticks together on a face of the zone count as one.", "bands": [{"percent_of_the_conductivity": 2.7, "part_of_the_mean_Hall_coefficient_1e-10_m3_C": 2.39}, {"percent_of_the_conductivity": 43.0, "part_of_the_mean_Hall_coefficient_1e-10_m3_C": 8.2}, {"percent_of_the_conductivity": 53.7, "part_of_the_mean_Hall_coefficient_1e-10_m3_C": -16.8}, {"percent_of_the_conductivity": 0.6, "part_of_the_mean_Hall_coefficient_1e-10_m3_C": -0.541}]}, "magnetoresistance": {"about": "The rise of the resistivity in a field, in % and to no finer than 0.001, for equal paths. It depends only on the field times the path. A mean is over fields and currents along x, y and z. These values have no lab check.", "transverse_mean": {"r²SCAN": {"100 T nm": 5.6, "1000 T nm": 110.0}, "PBEsol": {"100 T nm": 5.6, "1000 T nm": 110.0}, "LAK": {"100 T nm": 5.5, "1000 T nm": 110.0}, "HSE06": {"100 T nm": 5.2, "1000 T nm": 110.0}, "r²SCAN with spin–orbit coupling": {"100 T nm": 5.0, "1000 T nm": 110.0}}, "longitudinal_mean": {"r²SCAN": {"100 T nm": 3.0, "1000 T nm": 47.0}, "PBEsol": {"100 T nm": 3.0, "1000 T nm": 48.0}, "LAK": {"100 T nm": 2.8, "1000 T nm": 47.0}, "HSE06": {"100 T nm": 2.7, "1000 T nm": 45.0}, "r²SCAN with spin–orbit coupling": {"100 T nm": 2.5, "1000 T nm": 45.0}}, "in_r²SCAN_at_100_T_nm": {"field along x": {"current along x": 3.7, "current along y": 5.5, "current along z": 4.8}, "field along y": {"current along x": 6.6, "current along y": 2.7, "current along z": 4.9}, "field along z": {"current along x": 6.2, "current along y": 5.6, "current along z": 2.5}}}, "Fermi_surface": {"r²SCAN": {"rho_lambda_1e-16_ohm_m2": {"xx": 39.8, "xz": 3.97, "yy": 28.6, "zx": 3.97, "zz": 31.8, "mean": 32.5}, "mean_speed_1e5_m_s": 2.24, "ballistic_conductance_1e15_S_m2": {"(001)": 0.231, "(100)": 0.2, "(010)": 0.242, "(110)": 0.241, "(101)": 0.218, "(011)": 0.246, "(111)": 0.236}}, "PBEsol": {"rho_lambda_1e-16_ohm_m2": {"xx": 38.9, "xz": 2.97, "yy": 27.7, "zx": 2.97, "zz": 30.9, "mean": 31.7}, "mean_speed_1e5_m_s": 2.17, "ballistic_conductance_1e15_S_m2": {"(001)": 0.236, "(100)": 0.206, "(010)": 0.249, "(110)": 0.248, "(101)": 0.226, "(011)": 0.253, "(111)": 0.244}}, "LAK": {"rho_lambda_1e-16_ohm_m2": {"xx": 39.9, "xz": 4.5, "yy": 29.5, "zx": 4.5, "zz": 33.0, "mean": 33.3}, "mean_speed_1e5_m_s": 2.23, "ballistic_conductance_1e15_S_m2": {"(001)": 0.224, "(100)": 0.197, "(010)": 0.235, "(110)": 0.236, "(101)": 0.212, "(011)": 0.238, "(111)": 0.228}}, "HSE06": {"rho_lambda_1e-16_ohm_m2": {"xx": 41.3, "xz": 4.71, "yy": 30.8, "zx": 4.71, "zz": 31.7, "mean": 33.6}, "mean_speed_1e5_m_s": 2.61, "ballistic_conductance_1e15_S_m2": {"(001)": 0.229, "(100)": 0.193, "(010)": 0.229, "(110)": 0.228, "(101)": 0.215, "(011)": 0.236, "(111)": 0.226}}, "r²SCAN with spin–orbit coupling": {"rho_lambda_1e-16_ohm_m2": {"xx": 41.7, "xz": 4.01, "yy": 29.8, "zx": 4.01, "zz": 32.5, "mean": 33.7}, "mean_speed_1e5_m_s": 2.17, "ballistic_conductance_1e15_S_m2": {"(001)": 0.225, "(100)": 0.192, "(010)": 0.233, "(110)": 0.232, "(101)": 0.212, "(011)": 0.237, "(111)": 0.228}}}, "at_0_K": {"Hall_coefficient_1e-10_m3_C": {"r²SCAN": {"equal_mean_free_paths": {"xx": -13.5, "xz": 4.97, "yy": -12.5, "zx": 5.62, "zz": -20.3, "mean": -15.5}, "equal_relaxation_times": {"xx": -16.1, "xz": 3.6, "yy": -23.9, "zx": 3.69, "zz": -24.4, "mean": -21.5}}}, "largest_change_of_a_component_with_finer_meshes_and_sheets_in_r²SCAN": {"equal_mean_free_paths": {"1e-10_m3_C": 0.043, "percent_of_the_largest_component": 0.2}, "equal_relaxation_times": {"1e-10_m3_C": 0.088, "percent_of_the_largest_component": 0.4}}}, "copper_calculated_likewise": {"Hall_coefficient_at_295_K_1e-10_m3_C": {"with_the_phonons'_scattering": {"r²SCAN": -0.399, "PBEsol": -0.389, "RPBE": -0.477}, "equal_mean_free_paths": {"r²SCAN": -0.357, "PBEsol": -0.358, "LAK": -0.35, "HSE06": -0.375}, "equal_relaxation_times": {"r²SCAN": -0.452, "PBEsol": -0.453, "LAK": -0.444, "HSE06": -0.472}}, "transverse_magnetoresistance_at_100_T_nm_percent": {"r²SCAN": 0.027, "PBEsol": 0.027, "LAK": 0.027, "HSE06": 0.028}}, "structure_in_r²SCAN": {"conventional_cell": {"lengths_A": [15.8428, 6.3891, 7.2694], "angles_deg": [90.0, 97.14, 90.0]}, "primitive_vectors_A": [[7.9214, -3.1945, 0.0], [7.9214, 3.1945, 0.0], [-0.9031, 0.0, 7.2131]], "fractional_sites": [["Y", 0.9235, 0.0765, 0.25], ["Y", 0.0765, 0.9235, 0.75], ["Y", 0.7034, 0.4835, 0.9114], ["Y", 0.5165, 0.2966, 0.5886], ["Y", 0.2966, 0.5165, 0.0886], ["Y", 0.4835, 0.7034, 0.4114], ["Y", 0.1401, 0.2914, 0.3156], ["Y", 0.7086, 0.8599, 0.1844], ["Y", 0.8599, 0.7086, 0.6844], ["Y", 0.2914, 0.1401, 0.8156], ["Ru", 0.8948, 0.3276, 0.5764], ["Ru", 0.6724, 0.1052, 0.9236], ["Ru", 0.1052, 0.6724, 0.4236], ["Ru", 0.3276, 0.8948, 0.0764]]}, "notes_on_the_results": {"doubts": ["In HSE06 the program warned of a possible lower state, with a gap or unpaired spins, though true metals can get that warning too. None was searched for.", "In r²SCAN its bands' parts of the mean Hall coefficient for equal paths nearly cancel, so unequal scattering could change even its sign."]}, "run_times": ["r²SCAN relaxation of the crystal, with a search for lower electronic states, in our DFT code (14 atoms): 889 s on 32 vCPUs (Intel Xeon).", "r²SCAN Fermi sheets at 295 K, with their orbits in a magnetic field, in our DFT code, in which at least one calculation stopped for want of memory: 467 s on 16 vCPUs (Intel Xeon).", "r²SCAN Fermi sheets at 295 K, with their orbits in a magnetic field, in our DFT code (14 atoms): 310 s on 16 vCPUs (Intel Xeon).", "r²SCAN Fermi sheets at 0 K, with their orbits in a magnetic field, in our DFT code, 2 runs (14 atoms): 190 to 396 s each on 16 vCPUs (Intel Xeon).", "PBEsol Fermi sheets at 295 K, with their orbits in a magnetic field, in our DFT code, in which at least one calculation stopped for want of memory: 419 s on 16 vCPUs (Intel Xeon).", "PBEsol Fermi sheets at 295 K, with their orbits in a magnetic field, in our DFT code (14 atoms): 105 s on 16 vCPUs (AMD EPYC).", "LAK Fermi sheets at 295 K, with their orbits in a magnetic field, in our DFT code, in which at least one calculation stopped for want of memory: 245 s on 16 vCPUs (AMD EPYC).", "LAK Fermi sheets at 295 K, with their orbits in a magnetic field, in our DFT code (14 atoms): 382 s on 16 vCPUs (Intel Xeon).", "HSE06 Fermi sheets at 295 K, with their orbits in a magnetic field, in our DFT code, in which at least one calculation stopped for want of memory: 371 s on 16 vCPUs (AMD EPYC).", "HSE06 Fermi sheets at 295 K, with their orbits in a magnetic field, in our DFT code (14 atoms): 256 s on 16 vCPUs (Intel Xeon).", "r²SCAN with spin–orbit coupling Fermi sheets at 295 K, with their orbits in a magnetic field, in our DFT code, in which at least one calculation stopped for want of memory: 525 s on 16 vCPUs (AMD EPYC).", "r²SCAN with spin–orbit coupling Fermi sheets at 295 K, with their orbits in a magnetic field, in our DFT code (14 atoms): 413 s on 16 vCPUs (AMD EPYC 9755).", "r²SCAN Fermi sheets at 295 K, for the sum over their triangles, in our DFT code (14 atoms): 1,093 s on 16 vCPUs (Intel Xeon).", "PBEsol Fermi sheets at 295 K, for the sum over their triangles, in our DFT code (14 atoms): 1,134 s on 16 vCPUs (Intel Xeon).", "LAK Fermi sheets at 295 K, for the sum over their triangles, in our DFT code (14 atoms): 653 s on 16 vCPUs (AMD EPYC).", "HSE06 Fermi sheets at 295 K, for the sum over their triangles, in our DFT code (14 atoms): 2,511 s on 16 vCPUs (Intel Xeon).", "r²SCAN with spin–orbit coupling Fermi sheets at 295 K, for the sum over their triangles, in our DFT code, in which at least one calculation stopped for want of memory: 410 s on 16 vCPUs (Intel Xeon).", "r²SCAN with spin–orbit coupling Fermi sheets at 295 K, for the sum over their triangles, in our DFT code (14 atoms): 1,592 s on 32 vCPUs (Intel Xeon)."]}